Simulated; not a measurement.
{"formula": "YPdBC", "space_group": "P4/nmm", "property": "relaxed structure and formation energy", "method": {"name": "r²SCAN", "program": "dft", "known_error": "On alloys and other crystals with few anions or none in our tests, it missed measured formation enthalpies by 0.05 eV per atom and volumes by 1.5% on average. Its competing phases and elements may have used any of our builds. Put on one zero, their energies agreed within 0.13 meV per atom in nine of ten, but about one magnetic run in fifty ended in another state."}, "notes": ["A learned potential took the relaxation's first steps, and DFT finished it. No distortion of lower symmetry was looked for, except any that an order of spins or orbitals brings, so the crystal may be unstable against one.", "The hull is built from a list of measured and predicted phases of these elements, in the same method. Most of those were relaxed by a learned potential and then loosely by DFT, which in a few left the potential's cell as it was.", "In our tests the cohesive energies of 22 transition metals missed by 0.4 eV per atom on average, and a compound carries its elements' errors in proportion.", "The states at the Fermi level are averaged over about 0.1 eV.", "Our list of phases has no other structure of this formula, so none was compared."], "structure": {"origin_choice": 2, "cell": {"a": 3.74, "c": 7.767}, "sites": [["Y", "2c", 0.25, 0.25, 0.3409], ["Pd", "2a", 0.75, 0.25, 0], ["B", "2c", 0.25, 0.25, 0.8384], ["C", "2c", 0.25, 0.25, 0.6493]], "relaxed_in": "r²SCAN", "before_relaxation": {"source": "a calculated one from the Alexandria database", "space_group": "P4/nmm", "origin_choice": 2, "cell": {"a": 3.765, "c": 7.786}, "sites": [["Y", "2c", 0.25, 0.25, 0.3413], ["Pd", "2a", 0.75, 0.25, 0], ["B", "2c", 0.25, 0.25, 0.8387], ["C", "2c", 0.25, 0.25, 0.6493]]}}, "values": {"formation_energy_eV_per_atom": -0.627, "energy_above_hull_meV_per_atom": 52, "cohesive_energy_eV_per_atom": 6.13, "band_gap_eV": 0.0, "states_at_fermi_level_per_eV_per_atom": 0.19, "unenhanced_sommerfeld_coefficient_mJ_per_K2_per_mol_of_atoms": 0.45, "density_g_per_cm3": 6.67, "volume_Å3_per_atom": 13.58, "magnetic_order": "none", "dimensions_of_bonding": 3, "is_polar": false, "nearest_neighbours_Å": {"B–C": 1.47, "Pd–B": 2.25, "Y–C": 2.4}, "neighbours": {"Y": "5 C (1 at 2.40 and 4 at 2.65 Å), 4 B at 2.99 Å, 4 Pd at 3.24 Å and 4 Y at 3.62 Å", "Pd": "4 B at 2.25 Å, 4 Pd at 2.64 Å and 4 Y at 3.24 Å [PdB₄ tetrahedron]", "B": "1 C at 1.47 Å and 4 Pd at 2.25 Å", "C": "1 B at 1.47 Å and 5 Y (1 at 2.40 and 4 at 2.65 Å)"}, "lowest_mixture_of_other_formulas": [{"formula": "YB2C2", "space_group": "P4/mbm", "share_of_atoms": 0.625, "formation_energy_eV_per_atom": -0.537, "structure_is_from": "the Materials Project"}, {"formula": "Y3Pd5", "space_group": "Cmcm", "share_of_atoms": 0.25, "formation_energy_eV_per_atom": -0.93, "structure_is_from": "Alexandria"}, {"formula": "YPd3", "space_group": "Pm-3m", "share_of_atoms": 0.125, "formation_energy_eV_per_atom": -0.883, "structure_is_from": "the Materials Project"}], "energy_above_that_mixture_meV_per_atom": 52}, "notes_on_the_results": {"notes": ["Through its 5 C, Y shares edges with 8 Y, and corners with 4 Y (Y–C–Y 177°). That count leaves out Pd and B.", "The formation energy is relative to hcp Y (ferromagnetic in r²SCAN, unlike the real metal; the moments lower that metal by about 40 meV per Y atom), fcc Pd (ferromagnetic in r²SCAN, unlike the real metal; the moments lower that metal by about 10 meV per Pd atom), α-rhombohedral B and graphite.", "No lower state came from starting with parallel spins.", "Its electrons could fill whole bands, but these overlap the next by at least 1.40 eV."]}, "run_times": {"relaxation_and_ground_state": ["The learned potential PET-MAD, first guess at the structure, which DFT may not use (8 atoms): 12 s on 4 vCPUs (AMD EPYC).", "r²SCAN single point, 5 runs (8 atoms): from 7 s (72 k-points, spin-polarised) to 14 s (784 k-points) on 4 vCPUs (AMD EPYC), summing to 49 s.", "r²SCAN relaxation (8 atoms, 384 k-points, 5 steps): 14 s on 4 vCPUs (AMD EPYC).", "r²SCAN single point with band energies (8 atoms, 432 k-points, bands at 205 k-points): 18 s on 4 vCPUs (AMD EPYC).", "Together these used 6.2 vCPU-minutes."]}}